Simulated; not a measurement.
{"formula": "YZrTaN3", "space_group": "P2_1/m", "property": "orbital make-up of the electronic states", "method": {"name": "r²SCAN, with Löwdin's projections of the states", "program": "our DFT code", "known_error": "In our tests on 61 crystals, our DFT code and VASP agreed within 0.05 eV on a centre and 1 point on a share nine times in ten, but another choice of orbitals often changes a share by 10 to 60% of itself, and typically moves a centre by 0.1 eV, or by 0.3 for an early metal's d and 0.7 for a metal's p."}, "notes": ["Our DFT code projects the states on free atoms' orbitals, made orthogonal by Löwdin's method, and our own script averages over energy, so counts and shares are approximate.", "A shell's centre is the mean energy of the middle 80% of its filled states, over all its element's atoms, and its marks are the means around their 10% and 90% points. Its count includes its share of the bonds, so a formally empty shell has one too.", "What a shell has below the lowest energy that is counted, as in the 2s bands of N, O and F, is left out, so its count can be short.", "Energies are from the Fermi level, and states are counted down to −12 eV. A shell may have gaps between its marks, so its centre is a mean and needn't be a level. Weight in a distant band can pull a mark far out, and the centre too.", "Densities of states are of both spins, and are converged to about 5%, except beside narrow peaks and in dips. Those at the Fermi level are averaged over about 0.1 eV, so beside a steep edge they take in its tail.", "The rest of the states lies in shells that aren't named, such as most elements' outer s, or in no orbital, as between the atoms. Most metals' empty p shells aren't projected on, so their neighbours' counts and shares take in part of that weight.", "The d shell of Y is wide enough to take in part of the neighbours' states, so its weight in the filled states and at the Fermi level can be too high.", "These states are calculated without spin–orbit coupling, which would split Ta 5d."], "structure": {"cell": {"a": 5.625, "b": 3.234, "c": 8.376, "beta": 103.08}, "sites": [["Y", "2e", 0.1497, 0.25, 0.1894], ["Zr", "2e", 0.7325, 0.25, 0.4505], ["Ta", "2e", 0.3748, 0.25, 0.8648], ["N", "2e", 0.0589, 0.25, 0.6642], ["N", "2e", 0.5416, 0.25, 0.6577], ["N", "2e", 0.7575, 0.25, 0.008]], "relaxed_in": "r²SCAN", "starting_structure": "a calculated one from the Alexandria database"}, "values": {"filled_shells": {"Y 4d": {"electrons_per_atom": 1.6, "centre_eV": -3.84, "lower_mark_eV": -6.2, "upper_mark_eV": -0.8}, "Zr 4d": {"electrons_per_atom": 2.4, "centre_eV": -3.77, "lower_mark_eV": -6.0, "upper_mark_eV": -0.6}, "Ta 5d": {"electrons_per_atom": 3.3, "centre_eV": -3.59, "lower_mark_eV": -6.3, "upper_mark_eV": -0.4}, "N 2p": {"electrons_per_atom": 4.1, "centre_eV": -4.52, "lower_mark_eV": -6.2, "upper_mark_eV": -2.6}}, "states_at_the_fermi_level_per_eV_per_atom": 0.26, "mean_states_per_eV_per_atom_in_ranges_from_the_fermi_level": {"−1.5 to 0 eV": 0.31, "−0.3 to 0 eV": 0.28, "0 to 0.3 eV": 0.26, "0 to 1.5 eV": 0.23}, "shares_at_the_fermi_level_percent": {"Ta 5d": 41, "N 2p": 22, "Zr 4d": 22, "Y 4d": 9, "the rest": 5}, "states_at_the_fermi_level_per_eV_per_atom_of_its_element": {"Y 4d": 0.14, "Zr 4d": 0.34, "Ta 5d": 0.64, "N 2p": 0.11}}, "ground_state": {"method": "r²SCAN", "program": "our DFT code", "energy_above_hull_meV_per_atom": 49, "magnetic_order": "none"}, "notes_on_the_results": {"notes": ["Within 1.5 eV of the Fermi level the density of states, per eV and atom and averaged over about 0.1 eV, is highest (0.42) at −1.40 eV. It stays above half of that from −1.58 to +0.53 eV, which reaches beyond those 1.5 eV. Within 1.5 eV of the Fermi level it is lowest (0.11) at +0.70 eV."]}, "run_times": {"this_property": ["Our DFT code, r²SCAN single point with density of states (12 atoms, 385 k-points, 1,920-point k-mesh for the density of states): 34 s on 16 vCPUs (AMD EPYC)."]}}